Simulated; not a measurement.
{"material": "amorphous Nb₀.₉Ga₀.₁O₂.₄ on monolayer WS₂", "family": "amorphous insulators on monolayer channels", "design": {"channel": "WS2", "host": "Nb", "guest": "Ga", "share": 0.1, "nitrogen": 0}, "what": "one cell of amorphous Nb₀.₉Ga₀.₁O₂.₄", "formula": "Ga3Nb27O72", "method": "Quenched from the melt with the learned potential PET-MAD, which also gave the vibrations, and relaxed with its cell in r²SCAN (our DFT code). The gap with vibrations is from one snapshot, so its difference from the gap at rest is noisy. A gap is at Γ. It passes over one filled level for every 20 anions, and up to as many empty ones that are spread over fewer than ten atoms. The number of empty levels that are passed over is 0 in r²SCAN, 0 in HSE06, and in dielectric-dependent PBE0 0 at rest and 1 in the snapshot. So those four gaps may not all end on the same level. With no empty level passed over in each, and the same filled ones, the gaps would be 3.54, 4.57, 5.42 and 4.72 eV. Our DFT code is version 0.2.0, and VASP is version 6.6.1, in our patched build r10. PET-MAD gives forces in two ways, as the gradient of its energy and by a quicker direct prediction, which needn't agree with it. This cell was quenched with the gradient, and the glasses in the method's own check against measurements with the direct forces. The optical permittivity is from r²SCAN in VASP.", "check_against_measurements": {"summary": "This method failed its check, against 20 barriers for holes by photoemission on MoS₂ and WS₂ of one or more layers. A change of insulator was 1.31 eV off (root mean square), where 0.5 was allowed and predicting no change gives 1.28. The values were 1.0 eV off, and the worst, one each of TiO₂ and ZnO, 2.5 eV. Three changes of channel on silica were 0.95 eV off, against 0.57. Six conduction edges by internal photoemission were from 0.4 eV too low to 1.4 eV too high. These figures are from before hydrogen was tethered to the anions in the melt. The channel's gap, which the barrier for electrons subtracts, is unchecked, as are the density, the permittivity and the bonds.", "properties": {}}, "caveats": ["By our own rule, a cell is partly crystallised if its cations' strongest Bragg peak is over half a perfect crystal's. Glassy ones have 0.15 to 0.4 of it, and some lie between.", "The hybrid's gaps of these glasses can miss those of real films by about 2 eV either way. Silica's is 9.9 eV against a measured 8.9 (Afanas'ev and Stesmans, 2000)."], "quench_ps": 14.1, "partly_crystallised": false, "density_g_cm3": 3.74, "optical_permittivity_zz": 3.865, "gap_ev": {"r2scan": 3.536, "hse06": 4.572, "dielectric_dependent_pbe0": 5.416, "dielectric_dependent_pbe0_with_vibrations": 4.915}, "cations": {"Ga": {"anions_around": 4.333, "median_bond_angstrom": 1.859}, "Nb": {"anions_around": 5.259, "median_bond_angstrom": 1.937}}, "largest_force_left_ev_angstrom": 0.053, "structure_from_learned_potential": {"lattice_angstrom": [[12.052, 0.0, 0.0], [0.0, 12.052, 0.0], [0.0, 0.0, 12.052]], "sites_fractional": [["O", 0.7782, 0.5808, 0.466], ["O", 0.3477, 0.2603, 0.8068], ["O", 0.1445, 0.3082, 0.4768], ["O", 0.8551, 0.5202, 0.8987], ["Nb", 0.3275, 0.2729, 0.9596], ["O", 0.9719, 0.2834, 0.889], ["O", 0.9147, 0.4323, 0.5439], ["O", 0.1589, 0.09, 0.4153], ["O", 0.4381, 0.0585, 0.784], ["Nb", 0.3954, 0.9105, 0.8577], ["Ga", 0.6714, 0.5395, 0.5691], ["Nb", 0.4334, 0.7442, 0.2645], ["O", 0.3915, 0.2073, 0.5103], ["O", 0.3021, 0.7376, 0.181], ["Nb", 0.2174, 0.6885, 0.0458], ["O", 0.549, 0.1047, 0.6117], ["O", 0.6006, 0.7609, 0.2588], ["Nb", 0.3724, 0.8154, 0.5573], ["O", 0.6473, 0.6902, 0.6062], ["O", 0.6916, 0.3765, 0.5387], ["O", 0.3292, 0.4252, 0.5012], ["O", 0.9396, 0.2684, 0.093], ["O", 0.242, 0.991, 0.8718], ["O", 0.4748, 0.5985, 0.2021], ["Nb", 0.6359, 0.8106, 0.6905], ["O", 0.9826, 0.1948, 0.5713], ["Nb", 0.6423, 0.9082, 0.256], ["Nb", 0.1855, 0.4378, 0.5678], ["O", 0.4914, 0.3161, 0.6561], ["O", 0.1233, 0.7192, 0.7109], ["O", 0.3888, 0.406, 0.0108], ["O", 0.5606, 0.4057, 0.1427], ["O", 0.3694, 0.1136, 0.2855], ["O", 0.5291, 0.5165, 0.5195], ["Nb", 0.3165, 0.0984, 0.4245], ["Nb", 0.9126, 0.3352, 0.2432], ["O", 0.9844, 0.8781, 0.459], ["Ga", 0.0463, 0.1949, 0.0057], ["Nb", 0.243, 0.6547, 0.77], ["Nb", 0.4767, 0.3754, 0.5132], ["O", 0.891, 0.2763, 0.3981], ["O", 0.1561, 0.8223, 0.0197], ["Nb", 0.0026, 0.2489, 0.7252], ["O", 0.3207, 0.7722, 0.8622], ["O", 0.5295, 0.8443, 0.8025], ["Nb", 0.6586, 0.0343, 0.5397], ["Nb", 0.0683, 0.8027, 0.5722], ["Nb", 0.9287, 0.5739, 0.4607], ["Nb", 0.7169, 0.5802, 0.8547], ["O", 0.8011, 0.9017, 0.2663], ["O", 0.8714, 0.6929, 0.1193], ["O", 0.0442, 0.0513, 0.0248], ["O", 0.1062, 0.6147, 0.1299], ["O", 0.2765, 0.0037, 0.1316], ["O", 0.1802, 0.2668, 0.997], ["O", 0.2635, 0.1224, 0.6457], ["O", 0.5371, 0.3203, 0.3736], ["O", 0.0748, 0.123, 0.7763], ["O", 0.8465, 0.2828, 0.7053], ["O", 0.7574, 0.293, 0.2344], ["O", 0.9597, 0.6778, 0.3341], ["O", 0.7228, 0.7265, 0.8115], ["Nb", 0.95, 0.9282, 0.3162], ["Nb", 0.4127, 0.173, 0.6835], ["O", 0.9416, 0.475, 0.315], ["Nb", 0.8234, 0.3034, 0.5492], ["O", 0.6869, 0.512, 0.7257], ["O", 0.0533, 0.269, 0.2737], ["O", 0.7285, 0.9275, 0.6362], ["O", 0.7571, 0.1461, 0.5228], ["O", 0.2033, 0.793, 0.5095], ["O", 0.7369, 0.3334, 0.9726], ["O", 0.9524, 0.0745, 0.3439], ["O", 0.4504, 0.9046, 0.2456], ["O", 0.3979, 0.1591, 0.0277], ["O", 0.3046, 0.907, 0.6821], ["O", 0.371, 0.6235, 0.0154], ["O", 0.5201, 0.8663, 0.5844], ["O", 0.4013, 0.7362, 0.4135], ["O", 0.0704, 0.9274, 0.6678], ["Nb", 0.1886, 0.0117, 0.732], ["Nb", 0.047, 0.2021, 0.4188], ["O", 0.8939, 0.4628, 0.1218], ["O", 0.6049, 0.9777, 0.1308], ["O", 0.3627, 0.6992, 0.6554], ["O", 0.2472, 0.5155, 0.6966], ["Nb", 0.425, 0.0344, 0.1404], ["O", 0.9584, 0.686, 0.5668], ["Nb", 0.6005, 0.2921, 0.2337], ["Nb", 0.8706, 0.3793, 0.9796], ["O", 0.6001, 0.5655, 0.9625], ["Ga", 0.1363, 0.9573, 0.0916], ["O", 0.06, 0.903, 0.216], ["O", 0.1014, 0.357, 0.6881], ["O", 0.4339, 0.9382, 0.0011], ["O", 0.1063, 0.5391, 0.4953], ["Nb", 0.4809, 0.5296, 0.0617], ["O", 0.622, 0.9913, 0.3933], ["O", 0.3572, 0.9624, 0.4687], ["O", 0.5408, 0.1654, 0.1834], ["Nb", 0.9585, 0.6066, 0.1913], ["O", 0.186, 0.6071, 0.9099]]}, "structure_after_r2scan": {"lattice_angstrom": [[12.089, -0.246, 0.247], [-0.246, 12.096, -0.029], [0.247, -0.029, 11.759]], "sites_fractional": [["O", 0.786, 0.5863, 0.4736], ["O", 0.3294, 0.2594, 0.811], ["O", 0.1476, 0.2943, 0.4623], ["O", 0.8584, 0.5204, 0.8943], ["Nb", 0.3104, 0.2793, 0.9678], ["O", 0.9714, 0.2787, 0.8878], ["O", 0.9161, 0.4292, 0.5408], ["O", 0.1448, 0.0779, 0.4235], ["O", 0.4303, 0.0688, 0.7906], ["Nb", 0.3928, 0.9204, 0.8605], ["Ga", 0.6696, 0.5463, 0.5714], ["Nb", 0.4425, 0.7497, 0.2514], ["O", 0.3805, 0.2215, 0.5147], ["O", 0.3175, 0.7587, 0.1624], ["Nb", 0.234, 0.6997, 0.032], ["O", 0.5339, 0.1118, 0.604], ["O", 0.5975, 0.7666, 0.2155], ["Nb", 0.3819, 0.8288, 0.558], ["O", 0.6348, 0.696, 0.6109], ["O", 0.69, 0.3788, 0.5446], ["O", 0.3358, 0.4289, 0.4794], ["O", 0.9179, 0.2561, 0.0914], ["O", 0.2357, 0.991, 0.8863], ["O", 0.4586, 0.594, 0.2116], ["Nb", 0.6427, 0.8146, 0.7008], ["O", 0.9753, 0.1897, 0.5698], ["Nb", 0.6553, 0.9145, 0.2467], ["Nb", 0.1891, 0.4316, 0.5445], ["O", 0.4843, 0.3268, 0.659], ["O", 0.1295, 0.7155, 0.7257], ["O", 0.3765, 0.4145, 0.0109], ["O", 0.5452, 0.3946, 0.1427], ["O", 0.3504, 0.1267, 0.2934], ["O", 0.5353, 0.5188, 0.509], ["Nb", 0.2989, 0.1047, 0.4401], ["Nb", 0.9076, 0.3306, 0.2408], ["O", 0.9941, 0.8656, 0.4729], ["Ga", 0.0322, 0.1902, 0.0087], ["Nb", 0.2517, 0.649, 0.763], ["Nb", 0.4781, 0.3773, 0.5076], ["O", 0.8845, 0.2687, 0.3974], ["O", 0.1472, 0.8168, 0.018], ["Nb", 0.0032, 0.2452, 0.7207], ["O", 0.3161, 0.7772, 0.8759], ["O", 0.5273, 0.8542, 0.8044], ["Nb", 0.6456, 0.0327, 0.5389], ["Nb", 0.0777, 0.7935, 0.583], ["Nb", 0.9351, 0.5683, 0.4599], ["Nb", 0.726, 0.5869, 0.8592], ["O", 0.7942, 0.8692, 0.3076], ["O", 0.8931, 0.6814, 0.1095], ["O", 0.0349, 0.0467, 0.0219], ["O", 0.127, 0.6143, 0.1249], ["O", 0.2549, 0.9967, 0.1447], ["O", 0.1637, 0.2719, 0.011], ["O", 0.2626, 0.1129, 0.6408], ["O", 0.5402, 0.3083, 0.3724], ["O", 0.0779, 0.1242, 0.7758], ["O", 0.8485, 0.289, 0.7126], ["O", 0.7494, 0.3021, 0.2339], ["O", 0.9702, 0.6755, 0.3324], ["O", 0.7297, 0.7352, 0.8128], ["Nb", 0.9434, 0.9086, 0.332], ["Nb", 0.4071, 0.1812, 0.6843], ["O", 0.943, 0.4721, 0.3113], ["Nb", 0.8154, 0.3022, 0.5559], ["O", 0.6875, 0.5208, 0.7295], ["O", 0.0442, 0.2568, 0.2629], ["O", 0.7274, 0.9332, 0.6344], ["O", 0.7482, 0.1484, 0.538], ["O", 0.2126, 0.7886, 0.5147], ["O", 0.7332, 0.3346, 0.978], ["O", 0.9425, 0.0584, 0.3542], ["O", 0.4705, 0.9245, 0.23], ["O", 0.3753, 0.1707, 0.0426], ["O", 0.3078, 0.9101, 0.6916], ["O", 0.3927, 0.6307, 0.0085], ["O", 0.5279, 0.884, 0.5806], ["O", 0.4149, 0.7576, 0.4065], ["O", 0.072, 0.9166, 0.6855], ["Nb", 0.1847, 0.009, 0.7441], ["Nb", 0.036, 0.1899, 0.4108], ["O", 0.9123, 0.4554, 0.1137], ["O", 0.6983, 0.9811, 0.1249], ["O", 0.3758, 0.7092, 0.6569], ["O", 0.2445, 0.5195, 0.6744], ["Nb", 0.3992, 0.0426, 0.151], ["O", 0.9772, 0.668, 0.5772], ["Nb", 0.5952, 0.2817, 0.2243], ["Nb", 0.8696, 0.3778, 0.9727], ["O", 0.6121, 0.563, 0.9722], ["Ga", 0.12, 0.9507, 0.0864], ["O", 0.0408, 0.8919, 0.2133], ["O", 0.1038, 0.3524, 0.6762], ["O", 0.4323, 0.9579, 0.0045], ["O", 0.1135, 0.5277, 0.4693], ["Nb", 0.4792, 0.5285, 0.0652], ["O", 0.6277, 0.0086, 0.385], ["O", 0.3531, 0.9722, 0.4727], ["O", 0.5419, 0.1468, 0.1765], ["Nb", 0.9771, 0.6017, 0.1858], ["O", 0.2083, 0.5928, 0.9075]]}, "run_times": ["r²SCAN and HSE06 on the channel in our DFT code, 2 runs (3 to 12 atoms): 22 to 28 s each on 16 vCPUs (AMD EPYC, Intel Xeon).", "melt and quench of the film with PET-MAD, 16 runs (121 atoms): 772 to 2,103 s each on 4 vCPUs (AMD EPYC, Intel Xeon).", "relaxation of the sheet on the film with PET-MAD and D3, 16 runs (157 atoms): 383 to 589 s each on 4 vCPUs (AMD EPYC, Intel Xeon).", "r²SCAN+rVV10 relaxation of the stack in our DFT code, 16 runs (157 atoms): 59 to 190 s each on 16 vCPUs (AMD EPYC, Intel Xeon).", "melt, quench and vibrations of the glass with PET-MAD, on its energy's gradient, 6 runs (102 atoms): 3,285 to 3,329 s each on 4 vCPUs (AMD EPYC).", "r²SCAN relaxation of the glass in our DFT code, 6 runs (102 atoms): 168 to 467 s each on 16 vCPUs (AMD EPYC, Intel Xeon).", "levels of the glass in our DFT code, once with HSE06 and twice with dielectric-dependent PBE0, 6 runs (102 atoms): 267 to 766 s each on 16 vCPUs (AMD EPYC, Intel Xeon)."]}